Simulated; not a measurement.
{"formula": "Lu2WO6", "space_group": "C2/c", "property": "effective masses", "method": {"name": "r²SCAN without spin–orbit coupling or phonons, as the bare bands' conductivity masses, averaged over each edge's carriers at 300 K", "program": "The DFT code and BoltzTraP2 26.3.1"}, "notes": ["A carrier's mass is the harmonic mean over directions.", "The distance to the next band is the least at one k-point, among the states within 0.1 eV of the edge.", "Spin–orbit coupling on its heavy atoms can change the masses markedly.", "r²SCAN puts lutetium's filled 4f level too high, so it may form the valence top here or mix into it, where a real crystal's doesn't.", "Values are capped at 50 mₑ. A heavier mass is only rough, and the interpolation's noise can make it far too light.", "Coordinates of k are in the reciprocal axes of the conventional cell.", "The remaining notes are on the crystal's structure and ground state.", "The gap in r²SCAN is typically 20 to 30% too narrow, by our tests."], "caution": "Some of these results are doubtful; see the notes after them.", "structure": {"cell": {"a": 16.077, "b": 10.866, "c": 5.262, "beta": 107.94}, "sites": [["Lu", "4e", 0, 0.1043, 0.25], ["Lu", "4e", 0, 0.6359, 0.25], ["Lu", "8f", 0.1688, 0.1154, 0.8791], ["W", "8f", 0.1541, 0.3562, 0.4334], ["O", "8f", 0.0788, 0.4685, 0.4839], ["O", "8f", 0.0737, 0.2345, 0.5743], ["O", "8f", 0.0913, 0.0193, 0.0785], ["O", "8f", 0.1044, 0.2811, 0.1131], ["O", "8f", 0.237, 0.4508, 0.3608], ["O", "8f", 0.2314, 0.2932, 0.7412]], "relaxed_in": "r²SCAN", "starting_structure": "a calculated one from the Alexandria database"}, "values": {"electron_mass_mₑ": 6.0, "electron_masses_by_direction_mₑ": {"at 24° from c": 3.3, "at 23° from [101]": 7.3, "along b": 16}, "electron_density_of_states_mass_mₑ": 9.6, "effective_density_of_conduction_states_at_300_K_per_cm3": 7.4e+20, "conduction_bottom_at": "zone-boundary point k = (0.5, 0.5, −0.5)", "distance_to_the_next_conduction_band_eV": 0.0, "hole_mass_mₑ": 2.6, "hole_masses_by_direction_mₑ": {"along c": 0.87, "normal to the bc plane": "over 50", "along b": "over 50"}, "hole_density_of_states_mass_mₑ": 6.5, "effective_density_of_valence_states_at_300_K_per_cm3": 4.2e+20, "valence_top_at": "Γ", "distance_to_the_next_valence_band_eV": 0.2}, "ground_state": {"method": "r²SCAN", "program": "dft", "energy_above_hull_meV_per_atom": 23, "magnetic_order": "none"}, "notes_on_the_results": {"notes": ["Holes, whose edge lies at Γ: 0.87 mₑ along c, 190 normal to the bc plane and 410 along b, with a harmonic mean of 2.58. Their density-of-states mass, with all bands and valleys, is 6.50 mₑ. At the edge's own wavevector, the next band lies 0.20 eV lower. Among the states within 0.1 eV of the edge, that vertical distance is no smaller.", "The remaining notes are on the crystal's structure and ground state.", "The crystal lies 23 meV per atom above another structure of this formula, a measured one (COD 7712111) in space group P2/c."], "on_the_method": {"known_error": "We have no test on bands as narrow as its electrons', whose masses depend strongly on the functional, and whose real carriers often hop as small polarons, while in our tests the holes' masses of nine semiconductors were 13% off HSE06's."}}, "run_times": {"this_property": ["r²SCAN single point with band energies, 6 runs (36 atoms, 30 k-points): from 18 s (bands at 42 k-points) to 1.8 min (bands at 320 k-points) on 16 vCPUs (AMD EPYC), summing to 6.8 min.", "r²SCAN single point with band energies (36 atoms, 30 k-points, bands at 1 k-point): 25 s on 4 vCPUs (AMD EPYC).", "BoltzTraP2, band interpolation and Boltzmann transport (36 atoms, 7 bands, 598 irreducible k-points): 17 s on 4 vCPUs (Intel Xeon).", "Together these used 1.9 vCPU-hours."]}}